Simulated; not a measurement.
{"formula": "Li2CaGeO4", "space_group": "I-42m", "property": "point defect", "of": {"defect": "Al on Ge's site"}, "method": {"name": "r²SCAN supercell at one k-point, searched from several starting structures in PBEsol, relaxed in VASP, given its energies by single points in our DFT code, corrected for its size, and set against HSE06's band edges", "program": "VASP 6.6.1 for the supercells' structures, with our DFT code for their energies, our DFT code for the band edges and the permittivity, and pydefect 0.10.1 for the correction", "known_error": "Twenty-four acceptors' levels were 0.26 eV from measured ones on average, and mostly too deep, and localised holes were up to 0.8 eV too deep; formation energies were 0.5 eV off for Schottky and Frenkel pairs, nearly all in halides, and a like calculation of neutral oxygen vacancies was 0.8 eV off. All those tests but the oxygen vacancies' had VASP's energies for the supercells, and not our DFT code's. The cells weren't relaxed again in our DFT code, which would usually change the energies only slightly. A capture's relaxation and emission peak are more sensitive to that."}, "notes": ["Charges from +3 to −1 were calculated, in a supercell of 64 atoms whose images lie 9.8 Å apart. There, at one mean-value k-point, away from Γ, VASP relaxed 16 defect structures with PBEsol, and then, with r²SCAN, the best at each charge that the defect held. A relaxation stops, often at its first step in the second functional, once it is predicted to gain under 4 meV more in the first or 8 meV in the second, and that gain is counted. One that runs out of steps may have up to 50 meV left. The size correction (after Kumagai and Oba) uses a static permittivity of 8.2 to 12.1 by axis.", "The remaining notes are on the crystal's structure and ground state.", "The gap in r²SCAN is typically 20 to 30% too narrow, by our tests."], "caution": "Some of these results are doubtful; see the notes after them.", "values": {"host_band_gap_eV": 6.17, "stable_charges": [1, 0, -1], "transition_levels": [{"charges": "+1/0", "above_valence_band_eV": null, "below_conduction_band_eV": null}, {"charges": "0/-1", "above_valence_band_eV": 1.8, "below_conduction_band_eV": 4.37, "kind": "hole localised at the defect"}], "formation_energy_with_fermi_level_at_valence_band_top_eV": {"+1": null, "0": 1.5, "-1": 3.31}, "formation_energy_with_fermi_level_in_mid_gap_eV": 0.22, "growth_for_these_energies": {"favours_the_defect": "most", "chemical_potentials_from_elements_at_0_K_eV": {"Al": -7.14, "Ge": -4.79}, "in_equilibrium_with": ["O₂ gas at 1000 K and 1 bar", "solid Li₄GeO₄ from the Materials Project", "solid CaO from the Materials Project", "solid LiAlO₂ from the Materials Project"]}, "unpaired_electrons": {"+1": null, "0": 1, "-1": 0}, "capture_of_a_carrier": {"charge_before": 0, "captures": "electron", "zero_phonon_line_eV": 4.37, "relaxation_energy_eV": 1.46, "mean_phonon_energy_meV": 60, "huang_rhys_factor": 24.4, "classical_barrier_to_nonradiative_capture_eV": 1.45, "emission_peak_if_radiative_eV": 2.91, "emission_width_at_300_K_eV": 0.77}}, "structure": {"cell": {"a": 5.124, "c": 6.583}, "sites": [["Li", "4d", 0, 0.5, 0.25], ["Ca", "2a", 0, 0, 0], ["Ge", "2b", 0, 0, 0.5], ["O", "8i", 0.2019, 0.2019, 0.3508]], "relaxed_in": "r²SCAN", "starting_structure": "a measured one from the Crystallography Open Database"}, "ground_state": {"method": "r²SCAN", "program": "our DFT code", "energy_above_hull_meV_per_atom": 0, "magnetic_order": "none"}, "notes_on_the_results": {"notes": ["Aligned by the mean electrostatic potential, HSE06's valence-band top lies 0.83 eV below r²SCAN's, and its conduction-band bottom 0.25 eV above r²SCAN's, whose gap is 5.09 eV with the supercell's settings. Unless it is said below, a deep level stays put while those edges move, so its depth changes by that edge's shift.", "The formation energies and levels are from single points in our DFT code with r²SCAN, at the same k-point, on the structures that VASP relaxed: the perfect cell's and the defect's at charges of +1, 0 and −1, and also as the trapped hole distorts it. The elements' energies are our DFT code's too, as the chemical potentials are. The structures, the spins, the orbitals that decide which states count and the relaxation that follows a capture are VASP's. So are r²SCAN's own gap and band edges above, and the energy by which the perfect crystal traps a carrier, which therefore compares only roughly with the energies here.", "The level (+1/0) isn't settled, since if the localised hole comes out too deep, it comes out too near the valence band. At the level (0/−1) the hole is localised on a pair of O that were 2.87 Å apart. Its energy is taken from the orbital that it empties, in the distorted cell with that orbital filled, since r²SCAN would spread it out, and moves with the valence-band top from r²SCAN to HSE06.", "At a charge of −1, it has 4 O at 1.77 Å, where Ge had 4 O at 1.76 Å. At a charge of +1, it has 4 O at 1.69 to 1.81 Å, where Ge had 4 O at 1.76 Å, and lies 0.3 Å off the site, and 2 O atoms have moved 0.7 Å off their sites, and two O have formed a bond of 1.55 Å. At a charge of 0 the defect has the localised hole. It is shared by two O, which close from 2.87 to 2.54 Å and hold 45% and 43% of its orbital.", "At a charge of 0 the defect can capture an electron from the conduction-band bottom, which frees 4.37 eV. The atoms then move, by 2.6 amu^½ Å in mass-weighted distance, and give 1.46 eV to phonons, so the emission peaks at 2.91 eV. Of that relaxation, 0.52 eV is the correction for the cell's size, mostly for the ions' polarisation beyond it. The motion and its forces are only those within the cell. By the forces that set off that motion, the phonons' mean energy is 60 meV, and so the Huang–Rhys factor is 24. That makes the band 0.70 eV wide at half its height in the cold, and 0.77 eV at 300 K. The two states' parabolas cross 1.5 eV up, which is the classical barrier to capture without light. Any error in HSE06's gap passes into these energies. Stiff modes rule the phonons' mean energy, so the Huang–Rhys factor is a lower bound. In our tests in GaN, this method's emission peaks were 0.15 to 0.9 eV too low.", "By this method a hole also traps itself in the perfect crystal, by 0.67 eV, so no more than the rest of its depth binds it to the defect.", "O₂ is taken as no richer than at 1000 K and 1 bar, and all else is at 0 K. With the Fermi level less than 2.87 eV below the conduction-band bottom its energy is below zero, so it would form until it had pushed the Fermi level back.", "The charge 0 may not be stable, since its hole moves with a band edge that may lie far beyond HSE06's. This Al has no valence electron left to give once the defect's charge is −1, so at +1 the further holes are on the host's atoms. Only the nearest neighbours are listed, so longer bonds may be left out. HSE06 often makes so wide a gap too narrow, by a few tenths of an eV or, in the widest, by over 2 eV, so levels may lie further from one edge or both than is given, and one just inside the true gap may be missed. The edges' error also passes into the formation energies of charged states, and of those with a shallow or localised carrier.", "With two or more holes, this defect may have a lower structure than the search found, since two O atoms can then bond, and not every pair was tried. So the values that this is likeliest to change aren't given, and the others are for the structures that were found."]}, "run_times": {"this_property": ["Our DFT code, r²SCAN single point (8 atoms, 5×5×5 k-mesh): 5 s on 4 vCPUs (AMD EPYC).", "Our DFT code, HSE06 single point with band energies (8 atoms, 75 k-points, bands at 3 k-points): 18 s on 16 vCPUs (AMD EPYC).", "Our DFT code, r²SCAN single point with band energies (8 atoms, 6×6×6 k-mesh, bands at 4 k-points): 7 s on 4 vCPUs (AMD EPYC).", "Our DFT code, r²SCAN DFPT Γ-point phonons, permittivity and Born charges with their ground state (8 atoms, 5×5×5 k-mesh, further k-points of its own for the field's response): 22 s on 4 vCPUs (AMD EPYC).", "pydefect, finite-size charge corrections, 21 runs: 2 to 3 s each on 4 vCPUs, summing to 53 s.", "Our DFT code, r²SCAN single point, 5 runs (64 atoms, 1 k-point): from 19 s (charged cell) to 89 s (spin-polarised) on 4 vCPUs (Intel Xeon), summing to 3.5 min.", "Our DFT code, r²SCAN single point with band energies (8 atoms, 6×6×6 k-mesh, bands at 18 k-points): 18 s on 4 vCPUs (Intel Xeon).", "Its runs, timed or not, include those on the perfect crystal, and any on an element, but not those behind its hull of competing phases."]}}